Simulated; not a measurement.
{"material": "amorphous SiO₂/largely crystalline HfO₂ with an oxide layer of 50% Al and 50% Hg", "family": "dipole layers between amorphous silica and largely crystalline hafnia", "design": {"dopant": "Hg", "codopant": "Al", "share": 50}, "added_cations_1e14_per_cm2": {"Al": 3.63, "Hg": 3.63}, "method": "Learned potentials made this structure. NEP89 quenched the two films, and PET-MAD relaxed them, and then, with every mass set to 25 u, melted the middle of the stack at 5000 K, held it at 3200 K for 4.5 ps, cooled it to 1400 K in 9 ps and then to 100 K, and relaxed it. r²SCAN at 500 eV (PAW, Γ point, dipole correction) then relaxed it for up to 12 steps, towards 0.12 eV/Å. Atoms tagged 0 stayed where the potentials put them, and those tagged 2 moved as one body. The undoped stacks' and crystalline oxides' values were calculated beforehand in the DFT code, with the same PAW files. A threshold shift is the vacuum step of a blank, which is the same stack with a layer of HfO₂, less this stack's.", "check_against_measurements": "This method missed its check: for six elements, differences between mean shifts were 0.32 V off, where 0.25 was allowed and predicting no change gives 0.44. That supports a large change's direction, and not its size. The other quantities are unchecked. Measured with Al alone, in other stacks: +40 mV for each 10¹⁴/cm² (Suarez-Segovia et al., IEEE Electron Device Letters), and +0.12 V for 0.56 nm of its oxide (Zheng et al., IEEE Transactions on Electron Devices, 2022). No measured shift was compared for Hg.", "limits": "There is no silicon channel, gate metal or fixed charge, and the layer was put at the interface by hand. The potentials have no explicit long-range electrostatics. PET-MAD's energies favour large dipoles more than r²SCAN's do, so it probably exaggerates differences between layers. The slab's free faces can set its gap. The melt's height is fixed by an assumed volume for each oxide, which the added thickness mostly repeats.", "note": "This is one small glass. Its step scatters from glass to glass by 0.6 to 1.2 V, depending on the layer, so only the mean of many is a prediction. A state's shares are as the DFT code divides it among the atoms, and another division would give other shares.", "zero_of_the_shifts": "The blank only adds HfO₂ to HfO₂, which should shift nothing, yet its vacuum step lies 0.26 ± 0.05 V from that of the stack with no layer, for an unknown cause. So the zero of these shifts is unsure by about that much, and those from the blank were mostly more negative than the measured ones.", "threshold_shift_of_all_cells_V": {"mean": -0.323, "standard_error": 0.075, "cells": 103, "mean_from_the_stack_with_no_layer": -0.052}, "r2SCAN": {"vacuum_step_hafnia_less_silica_eV": -0.596, "slab_gap_eV": 1.665, "highest_filled_state_shares": {"O": 0.95, "Si": 0.0, "Hf": 0.05, "Al": 0.0, "Hg": 0.0}, "lowest_empty_state_shares": {"O": 0.46, "Si": 0.01, "Hf": 0.04, "Al": 0.01, "Hg": 0.49}, "threshold_shift_V": -1.233, "largest_force_left_eV_per_angstrom": 0.308, "dopants": {"Al": {"effective_coordination_number": 4.34, "oxygen_bond_angstrom": 1.822, "share_of_its_oxygens_on_Si": 0.38, "share_of_its_oxygens_on_Hf": 0.62}, "Hg": {"effective_coordination_number": 2.57, "oxygen_bond_angstrom": 2.13, "share_of_its_oxygens_on_Si": 0.3, "share_of_its_oxygens_on_Hf": 0.7}}, "Si_O_Si_bridges": 44, "oxygens_on_one_Si": 8, "O_O_bonds": 0}, "structure_from_the_learned_potentials": {"cell_angstrom": [10.5, 10.5, 29.0], "elements": "O O Si O O Si O O O O Si Si O Si O O Si Si Si O Si O O O Si Si O O O O Si Si O O O O Si O O O O O Si O Si Si O Si O O O O Si O O O O O O O O Si O Si Si Si O O Si O O O O O Hf O O O O O O Hf Hf Hf Hf O Hf Hf O O O O O O O Hf O Hf O O O O O O Hf O Hf Hf O O Hf O Hf O O O O O Hf Hf Hf O O Hf O O O Hf O O O Hf Hf O O Hf O O O O Hf Hf O O O O Al O Al O O O O Hg Al O Al O Hg Hg Hg O", "tags": "100111001101111001110010100101000110100000010100001100010110011111110101211221212111122111112222212112211222112221221111111122221112212212112222111111111111111111", "positions_angstrom": [[9.955, 5.46, 11.129], [4.109, 6.675, 7.593], [1.584, 4.051, 8.116], [9.121, 9.217, 12.435], [3.444, 4.213, 14.442], [0.872, 4.629, 11.019], [2.352, 7.379, 5.839], [8.678, 5.124, 7.733], [4.186, 1.858, 10.453], [8.731, 3.259, 9.776], [1.629, 8.667, 6.56], [8.617, 5.12, 12.064], [0.487, 7.643, 13.428], [1.835, 8.949, 9.821], [6.883, 0.016, 12.365], [1.655, 8.47, 8.186], [7.398, 9.168, 8.649], [4.49, 8.446, 11.078], [8.228, 10.22, 11.543], [2.758, 3.013, 12.382], [3.836, 0.393, 6.418], [2.869, 3.189, 7.648], [0.932, 4.68, 14.136], [0.127, 3.354, 7.952], [2.272, 4.315, 13.292], [7.943, 5.652, 6.369], [7.91, 9.407, 5.549], [0.669, 8.905, 10.97], [6.96, 10.434, 7.729], [3.006, 8.063, 10.528], [5.672, 6.67, 8.012], [6.789, 10.482, 6.108], [5.194, 10.15, 5.868], [2.324, 0.006, 9.819], [4.775, 8.904, 12.626], [5.534, 3.272, 6.774], [0.25, 9.005, 12.597], [0.074, 8.82, 6.072], [6.182, 8.06, 8.708], [6.534, 6.389, 6.681], [7.602, 4.289, 5.497], [2.514, 9.981, 6.166], [3.943, 3.288, 6.418], [4.838, 9.804, 10.198], [9.007, 8.393, 6.275], [5.901, 9.806, 13.454], [3.984, 0.674, 8.023], [2.973, 6.073, 6.587], [8.116, 2.613, 7.399], [3.692, 1.853, 5.664], [0.376, 3.072, 11.289], [1.684, 4.541, 9.644], [9.042, 3.619, 8.247], [3.614, 4.779, 5.764], [7.008, 1.477, 5.464], [5.244, 7.021, 10.963], [8.846, 6.849, 5.722], [0.765, 10.24, 13.539], [7.267, 5.527, 11.292], [8.65, 8.45, 7.873], [5.913, 5.393, 8.98], [3.864, 0.499, 9.631], [9.064, 1.08, 11.272], [9.314, 2.649, 11.172], [4.274, 2.927, 11.689], [5.796, 5.539, 10.618], [8.844, 5.768, 13.512], [1.964, 5.317, 12.022], [7.038, 2.917, 6.233], [7.852, 9.58, 10.113], [1.665, 5.462, 7.338], [5.152, 2.583, 12.967], [0.422, 5.912, 23.53], [1.19, 4.102, 17.792], [2.536, 4.138, 19.381], [8.062, 7.654, 21.521], [5.342, 0.658, 21.716], [9.182, 4.069, 17.812], [8.107, 2.402, 23.476], [5.196, 0.394, 14.349], [0.417, 2.412, 23.535], [5.276, 9.343, 18.272], [2.498, 7.584, 19.308], [0.006, 5.869, 17.985], [5.34, 5.908, 18.417], [0.415, 9.415, 23.536], [6.815, 4.153, 23.103], [7.972, 7.664, 19.407], [3.882, 9.496, 19.839], [6.798, 8.725, 14.359], [2.908, 1.279, 15.081], [4.689, 9.356, 16.343], [8.062, 4.151, 21.518], [8.107, 9.399, 23.482], [5.342, 4.158, 21.713], [1.564, 7.664, 23.107], [0.092, 0.66, 21.719], [2.546, 0.63, 19.232], [2.812, 7.669, 21.52], [6.734, 2.436, 19.623], [9.265, 9.402, 19.906], [8.062, 0.65, 21.523], [5.342, 7.661, 21.715], [9.247, 2.461, 19.851], [5.293, 2.489, 18.113], [0.09, 7.663, 21.72], [4.226, 2.409, 22.002], [6.813, 7.654, 23.106], [4.805, 4.356, 11.089], [6.46, 4.244, 17.864], [1.562, 0.663, 23.11], [8.112, 5.898, 23.476], [9.478, 2.408, 22.005], [6.577, 7.586, 17.853], [5.666, 2.406, 23.53], [2.858, 9.414, 23.481], [3.966, 2.422, 19.78], [1.42, 2.321, 19.598], [7.876, 4.147, 19.391], [0.992, 0.621, 15.406], [10.486, 2.373, 18.108], [10.231, 2.08, 15.796], [4.116, 7.57, 18.174], [7.825, 0.646, 19.422], [2.813, 4.161, 21.517], [2.863, 5.913, 23.471], [2.86, 2.416, 23.479], [9.48, 5.907, 22.004], [1.39, 5.893, 19.66], [6.771, 9.355, 19.703], [3.948, 5.824, 19.935], [9.476, 9.41, 22.008], [6.811, 0.653, 23.108], [10.363, 9.549, 16.247], [5.669, 5.907, 23.527], [4.23, 5.91, 21.999], [9.236, 5.854, 19.773], [0.092, 4.158, 21.719], [1.689, 6.94, 17.416], [1.377, 9.328, 19.017], [1.567, 4.161, 23.105], [4.225, 9.41, 22.006], [5.665, 9.406, 23.534], [2.813, 0.667, 21.524], [9.521, 7.771, 18.055], [10.001, 6.016, 15.914], [4.379, 0.532, 15.954], [3.95, 0.719, 17.805], [10.229, 9.457, 18.207], [5.066, 2.276, 16.05], [6.424, 0.634, 17.916], [1.373, 0.914, 17.46], [8.542, 3.491, 12.324], [5.038, 7.358, 15.352], [4.26, 2.521, 14.486], [6.734, 5.913, 19.821], [10.426, 6.207, 14.205], [9.336, 0.58, 18.089], [9.352, 3.953, 15.381], [2.978, 5.775, 16.099], [8.58, 9.098, 15.327], [3.954, 4.286, 17.913]]}, "structure_after_r2SCAN": {"cell_angstrom": [10.5, 10.5, 29.0], "elements": "O O Si O O Si O O O O Si Si O Si O O Si Si Si O Si O O O Si Si O O O O Si Si O O O O Si O O O O O Si O Si Si O Si O O O O Si O O O O O O O O Si O Si Si Si O O Si O O O O O Hf O O O O O O Hf Hf Hf Hf O Hf Hf O O O O O O O Hf O Hf O O O O O O Hf O Hf Hf O O Hf O Hf O O O O O Hf Hf Hf O O Hf O O O Hf O O O Hf Hf O O Hf O O O O Hf Hf O O O O Al O Al O O O O Hg Al O Al O Hg Hg Hg O", "tags": "100111001101111001110010100101000110100000010100001100010110011111110101211221212111122111112222212112211222112221221111111122221112212212112222111111111111111111", "positions_angstrom": [[9.938, 5.439, 11.055], [4.109, 6.675, 7.593], [1.584, 4.051, 8.116], [9.125, 9.142, 12.37], [3.276, 4.284, 14.497], [0.858, 4.635, 10.969], [2.352, 7.379, 5.839], [8.678, 5.124, 7.733], [4.141, 1.795, 10.495], [8.746, 3.218, 9.772], [1.629, 8.667, 6.56], [8.58, 5.107, 11.968], [0.427, 7.479, 13.375], [1.823, 8.902, 9.79], [6.913, -0.006, 12.307], [1.655, 8.47, 8.186], [7.398, 9.168, 8.649], [4.472, 8.393, 11.006], [8.277, 10.203, 11.513], [2.76, 2.965, 12.494], [3.836, 0.393, 6.418], [2.869, 3.189, 7.648], [0.753, 4.542, 13.966], [0.127, 3.354, 7.952], [2.178, 4.31, 13.237], [7.943, 5.652, 6.369], [7.91, 9.407, 5.549], [0.641, 8.76, 10.901], [6.96, 10.434, 7.729], [2.994, 8.006, 10.479], [5.672, 6.67, 8.012], [6.789, 10.482, 6.108], [5.194, 10.15, 5.868], [2.304, -0.04, 9.836], [4.75, 8.888, 12.536], [5.534, 3.272, 6.774], [0.241, 8.836, 12.513], [0.074, 8.82, 6.072], [6.182, 8.06, 8.708], [6.534, 6.389, 6.681], [7.602, 4.289, 5.497], [2.514, 9.981, 6.166], [3.943, 3.288, 6.418], [4.823, 9.756, 10.138], [9.007, 8.393, 6.275], [5.966, 9.663, 13.318], [3.984, 0.674, 8.023], [2.973, 6.073, 6.587], [8.116, 2.613, 7.399], [3.692, 1.853, 5.664], [0.41, 3.074, 11.275], [1.717, 4.538, 9.635], [9.042, 3.619, 8.247], [3.614, 4.779, 5.764], [7.008, 1.477, 5.464], [5.202, 6.95, 10.968], [8.846, 6.849, 5.722], [0.803, 10.055, 13.419], [7.235, 5.437, 11.19], [8.65, 8.45, 7.873], [5.913, 5.393, 8.98], [3.838, 0.459, 9.62], [9.131, 1.059, 11.307], [9.352, 2.629, 11.161], [4.27, 2.844, 11.729], [5.748, 5.474, 10.599], [8.69, 5.853, 13.357], [1.978, 5.301, 11.97], [7.038, 2.917, 6.233], [7.889, 9.593, 10.087], [1.665, 5.462, 7.338], [5.072, 2.462, 13.053], [0.022, 5.58, 23.326], [0.846, 3.802, 17.589], [2.15, 3.826, 19.208], [7.662, 7.322, 21.317], [4.942, 0.326, 21.512], [8.847, 3.763, 17.648], [7.707, 2.07, 23.271], [5.443, 0.052, 14.486], [0.017, 2.08, 23.331], [4.835, 9.088, 18.117], [2.153, 7.291, 19.144], [-0.386, 5.543, 17.851], [4.952, 5.561, 18.271], [0.015, 9.083, 23.332], [6.415, 3.821, 22.898], [7.616, 7.34, 19.203], [3.486, 9.172, 19.641], [6.945, 8.422, 13.943], [2.81, 1.082, 14.872], [4.151, 9.037, 16.13], [7.662, 3.819, 21.313], [7.707, 9.066, 23.277], [4.942, 3.826, 21.508], [1.164, 7.332, 22.903], [-0.308, 0.328, 21.515], [2.197, 0.366, 19.07], [2.412, 7.337, 21.316], [6.364, 2.078, 19.415], [8.864, 9.07, 19.672], [7.662, 0.318, 21.319], [4.942, 7.329, 21.51], [8.848, 2.105, 19.626], [4.937, 2.196, 17.969], [-0.31, 7.331, 21.516], [3.826, 2.077, 21.798], [6.413, 7.322, 22.901], [4.798, 4.271, 11.128], [6.105, 3.941, 17.706], [1.162, 0.331, 22.906], [7.712, 5.566, 23.272], [9.078, 2.075, 21.8], [6.226, 7.187, 17.516], [5.266, 2.074, 23.326], [2.458, 9.082, 23.276], [3.557, 2.086, 19.573], [1.014, 2.032, 19.455], [7.508, 3.814, 19.204], [0.886, 0.397, 15.277], [10.136, 2.063, 17.942], [10.006, 1.757, 15.532], [3.77, 7.25, 17.956], [7.487, 0.297, 19.187], [2.413, 3.829, 21.312], [2.463, 5.581, 23.267], [2.46, 2.084, 23.274], [9.08, 5.575, 21.799], [1.002, 5.608, 19.448], [6.359, 8.97, 19.443], [3.534, 5.518, 19.731], [9.076, 9.078, 21.803], [6.411, 0.321, 22.903], [10.314, 9.269, 16.106], [5.269, 5.575, 23.322], [3.83, 5.578, 21.794], [8.844, 5.545, 19.566], [-0.308, 3.826, 21.514], [1.319, 6.687, 17.22], [1.025, 9.033, 18.838], [1.167, 3.828, 22.901], [3.825, 9.078, 21.801], [5.265, 9.074, 23.329], [2.413, 0.335, 21.319], [9.161, 7.461, 17.821], [9.715, 5.69, 15.759], [4.264, 0.295, 15.766], [3.67, 0.378, 17.626], [9.908, 9.122, 18.015], [4.816, 2.083, 15.932], [6.101, 0.26, 17.662], [1.148, 0.727, 17.301], [8.572, 3.486, 12.3], [5.583, 7.603, 15.442], [3.979, 2.48, 14.444], [6.355, 5.633, 19.625], [10.247, 6.075, 14.12], [9.038, 0.244, 17.86], [9.212, 3.654, 15.199], [2.416, 5.47, 16.037], [8.646, 8.854, 15.05], [3.597, 3.96, 17.746]]}, "run_times": ["melt and quench of 2 cells with the learned potential PET-MAD, 64 runs (162 atoms): 2,296 to 6,358 s each on 4 vCPUs (AMD EPYC, Intel Xeon).", "r²SCAN relaxation, 126 runs (162 atoms): 115 to 1,462 s each on 16 vCPUs (AMD EPYC, Intel Xeon).", "HSE06 single point, 4 runs (162 atoms): 617 to 666 s each on 16 vCPUs (AMD EPYC)."]}